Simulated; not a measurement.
{"subject": "Diffusion of one O adatom on bare cubic TaN(100), distorted", "series": ["Adatoms on bare cubic TaN(100), distorted, in which the adatom changes", "O adatoms on bare faces of compounds and semiconductors, in which the substrate changes"], "substrate": "The cell has Ta₄₈N₄₈ and one adatom, in 12.41 × 12.41 Å at 90°, and is 20.4 Å high. The slab was cut from the bulk crystal, with 3 atomic layers. The lowest is held at the bulk's places. The best arrangements from annealing with the learned potential PET-MAD-S were at most 0.01 eV lower in DFT. Its lattice constants are r²SCAN+rVV10's. Real cubic TaN has vacancies. This perfect, thin slab distorts, which in r²SCAN+rVV10 lifts one top N in four and lowers the energy by about 0.17 eV for each top Ta. That pattern is this cell's, not a measured one, and another functional or an adsorbate can change it. The clean slab was relaxed in each semilocal method, also from one random shake, which found nothing lower by over 0.02 eV.", "method": {"rev-vdW-DF2": "Plane-wave PAW in the DFT code, with a cutoff of 510 eV (the middle of a smooth one), 3 × 3 k-points centred on Γ, Gaussian smearing of 0.15 eV extrapolated to zero, and a dipole correction. Sites and saddles were run without spin, unless a test of each found a lower magnetic state. Each site and saddle is converged to 0.03 eV/Å on DFT's own forces, and each saddle's DFT curvature along its path is negative or nearly zero, unless a doubt says otherwise. Forces had an SCF tolerance of 1e-6 eV an atom, which is looser than the default. Each energy had the default, and the program's search for lower electronic states. In a magnetic slab that search keeps the order of the slab's moments.", "r²SCAN+rVV10": "Converged in the same way in the same cell, with a cutoff of 570 eV. Its points began at rev-vdW-DF2's, and it had no search of its own for other sites or paths.", "RPBE": "Converged in the same way in the same cell, with a cutoff of 510 eV. Its points began at rev-vdW-DF2's, and it had no search of its own for other sites or paths.", "search": "The learned potential PET-MAD-S v1.6.0 and then PET-OMAD-S v1.0.0, corrected to this case's 568 rev-vdW-DF2 points, proposed the structures. From 21 unlike places it found 42 sites and traced 317 paths between sites. Exchange with the surface's atoms isn't covered. Every energy here is DFT's, but which sites a saddle joins, and the stability of each point in other directions, rest on that corrected potential.", "left_out": "The energies have no zero-point or thermal part, and no spin–orbit coupling. The cell is neutral, and the surface has no defects but those named."}, "known_errors": ["Against 87 measured barriers on flat faces, mostly of metals, r²SCAN+rVV10's median error is 26% (0.08 eV), more often too high than too low, which misses our mark of 20%. Between cases that share an adatom or a substrate and differ by over 0.1 eV, it has the right order in 169 of 186 pairs, with a mean error of 47% of the mean difference. The measurements have errors too, and those of different laboratories sometimes differ severalfold. Only 9 of them aren't on metals (Ge(001), Si(001), TiO2(110), graphene), and there the median error is 31% (0.09 eV), or 26% in PBEsol.", "Against 26 measured adsorption energies of metal atoms, nearly all on metals, r²SCAN+rVV10's median error is 26% (0.53 eV; always guessing the measured median gives 15%), and it binds too strongly in 21. That misses our mark of 10%.", "A harder search from other starts, begun on another potential, was made for 19 random cases of this sort (4 slower ones, on the less symmetric faces above all, had not ended, and may do worse). It changed 1 of 18 barriers by over 0.03 eV (+0.12 eV), and 3 more had a value in only one of the searches. Rearranged structures are only met by chance, and it met one over 0.1 eV below the usual search's lowest in 4 of those cases. In one its lowest site was 0.1 eV (3%) lower.", "Thicker or wider slabs of this sort weren't tried with an adatom."], "meanings": "An adsorption energy is from the clean slab and the free atom, and is negative where the atom binds. A barrier for hopping is the highest saddle on the lowest route that was found from the adatom's lowest site to a copy of it, less that site's energy. A structure counts as rearranged, and not as a site, if an atom of the slab has left its place, or if the adatom lies over 2 Å below where it would touch the slab from above (by covalent radii).", "doubts": ["Some of these results are doubtful; see the notes after them."], "energies_eV": {"adsorption energy": {"rev-vdW-DF2": -7.177, "r²SCAN+rVV10": -7.166, "RPBE": -6.865}}, "not_found": ["rev-vdW-DF2 has no barrier for hopping in the easiest direction, as it didn't converge on the starting site."], "agreement_between_methods": ["The adsorption energy spans 0.312 eV among these 3 methods, or 4% of their mean size.", "They agree on the sign of each energy that more than one of them gives."], "sites_and_saddles_in_rev-vdW-DF2": {"lowest site": {"nearest_neighbours_A": "1 Ta at 1.73", "height_over_the_clean_slab's_outermost_atom_A": 1.89, "most_displaced_atom_of_the_slab": "Ta, by 0.66 Å", "adatom's_Bader_charge_e": -0.94, "adatom's_Hirshfeld_moment_muB": 0.0, "change_in_the_work_function_eV": 0.4, "atoms_around_the_adatom_A": "O 0.00 0.00 0.00; Ta -0.06 -0.05 -1.73; N -1.59 -1.59 -2.13; N 1.45 1.48 -2.31; N -1.63 1.46 -2.22; N 1.46 -1.60 -2.24; Ta -0.16 3.08 -2.42; Ta 3.11 -0.14 -2.40; Ta -3.18 -0.14 -2.42; Ta -0.16 -3.23 -2.41"}}, "clean_surface": {"work_function_eV": {"rev-vdW-DF2": 3.69, "r²SCAN+rVV10": 3.33, "RPBE": 3.24}, "top_layer's_d_band_centre_from_the_Fermi_level_eV": {"rev-vdW-DF2": {"Ta": 0.46}}, "largest_Hirshfeld_moment_of_an_atom_muB": {"rev-vdW-DF2": 0.0, "r²SCAN+rVV10": 0.34, "RPBE": 0.0}}, "free_atom": {"moment_muB": {"rev-vdW-DF2": 2.0, "r²SCAN+rVV10": 2.0, "RPBE": 2.0}}, "notes_on_the_results": {"doubts": ["The search in rev-vdW-DF2 ended with a site or path that DFT hadn't converged and that might change a barrier.", "The search in rev-vdW-DF2 stopped at its limit of paths or time, with rival routes untraced, so a barrier may be too high.", "The clean slab is magnetic in r²SCAN+rVV10 (up to 0.34 μB on an atom), but not in rev-vdW-DF2 and RPBE. That magnetism may be an error of the functional, which its values then carry."]}, "run_times": ["r²SCAN+rVV10 relaxation of a clean slab (96 atoms): 7,028 s on 16 vCPUs (AMD EPYC).", "rev-vdW-DF2 relaxation of a clean slab, 2 runs (96 atoms): 578 to 790 s each on 16 vCPUs (AMD EPYC).", "search for sites and paths on the learned potential PET-MAD-S v1.6.0 (97 atoms): 4,252 s on 8 vCPUs (Intel Xeon).", "rev-vdW-DF2 single points that steer the search in the DFT code, 37 runs (97 atoms): 107 to 1,253 s each on 16 vCPUs (AMD EPYC, AMD EPYC 9755, Intel Xeon, Intel Xeon 6975P-C, Intel Xeon Platinum 8375C, Intel Xeon Platinum 8488C).", "search for sites and paths on the learned potential PET-OMAD-S v1.0.0, corrected to the DFT points so far, 18 runs (97 atoms): 2,131 to 20,730 s each on 16 vCPUs (AMD EPYC, Intel Xeon).", "rev-vdW-DF2 points that settle a minimum, and its search for lower states, in the DFT code, 2 runs (97 atoms): 1,208 to 1,644 s each on 16 vCPUs (AMD EPYC).", "rev-vdW-DF2 points that settle a saddle, and its search for lower states, in the DFT code, 22 runs (97 atoms): 462 to 5,915 s each on 16 vCPUs (AMD EPYC, Intel Xeon, Intel Xeon 6975P-C).", "rev-vdW-DF2 single points that steer the search in the DFT code, 26 runs (97 atoms): 11 to 43 s each on one H100.", "rev-vdW-DF2 points that settle a saddle, and its search for lower states, in the DFT code, 22 runs (97 atoms): 67 to 336 s each on one H100.", "rev-vdW-DF2 points that settle a minimum, and its search for lower states, in the DFT code, 3 runs (97 atoms): 71 to 93 s each on one H100.", "rev-vdW-DF2 single point of a clean slab, with the search for lower states, in the DFT code (96 atoms): 542 s on 16 vCPUs (AMD EPYC).", "rev-vdW-DF2 states of a free atom in the DFT code (1 atoms): 38 s on 8 vCPUs (AMD EPYC).", "r²SCAN+rVV10 single point of a clean slab, with the search for lower states, in the DFT code (96 atoms): 113 s on one H100.", "r²SCAN+rVV10 states of a free atom in the DFT code (1 atoms): 51 s on 8 vCPUs (AMD EPYC).", "r²SCAN+rVV10 points that settle a minimum, and its search for lower states, in the DFT code (97 atoms): 185 s on one H100.", "RPBE relaxation of a clean slab, 2 runs (96 atoms): 728 to 980 s each on 16 vCPUs (AMD EPYC).", "RPBE single point of a clean slab, with the search for lower states, in the DFT code (96 atoms): 894 s on 16 vCPUs (AMD EPYC).", "RPBE states of a free atom in the DFT code (1 atoms): 16 s on 8 vCPUs (AMD EPYC).", "RPBE points that settle a minimum, and its search for lower states, in the DFT code (97 atoms): 97 s on one H100."]}